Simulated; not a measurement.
{"formula": "V2Co2Pd", "space_group": "P4/mbm", "property": "Bader charges", "method": {"name": "r²SCAN, with Bader's analysis of the density", "program": "our DFT code", "known_error": "In our tests on over 100 crystals, our DFT code's and VASP's mean charges of an element differed by 0.01 e in the median, and by about 0.3 e at most, in perchlorates, where our DFT code's match a calculation with all the electrons."}, "notes": ["A Bader charge is not an oxidation state: in a salt it's usually smaller, and in an alloy it also counts how the atoms share the space.", "Our own script averages the atoms' charges, and gives any maximum of the density on a bond between two like atoms of a non-metal or metalloid to those atoms.", "Electrons between the atoms, as in an electride, count as an atom's unless the density has a maximum there.", "The remaining notes are on the crystal's structure and ground state.", "r²SCAN puts the magnetic metals Cr, Fe and Co too low in energy beside many of their compounds, so one that has been made can seem unstable, most of all where that element is among its competing phases.", "r²SCAN can give a metal moments that are too large, or that the real one lacks, and can choose the wrong order."], "structure": {"cell": {"a": 6.694, "c": 2.738}, "sites": [["V", "4g", 0.1675, 0.6675, 0], ["Co", "4h", 0.3686, 0.8686, 0.5], ["Pd", "2b", 0, 0, 0.5]], "relaxed_in": "r²SCAN", "starting_structure": "a calculated one from the Alexandria database"}, "values": {"mean_charges_e": {"V": 1.09, "Co": -0.77, "Pd": -0.64}, "mean_basin_volumes_Å3": {"V": 9.5, "Co": 12.8, "Pd": 16.7}}, "ground_state": {"method": "r²SCAN", "program": "our DFT code", "energy_above_hull_meV_per_atom": 91, "magnetic_order": "antiferromagnetic"}, "run_times": {"this_property": ["Our DFT code, r²SCAN single point with Bader charges (10 atoms, 704 k-points, spin-polarised): 71 s on 16 vCPUs (AMD EPYC)."]}}